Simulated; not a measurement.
{"formula": "SrCuNi2F8", "space_group": "Cmmm", "property": "Bader charges", "method": {"name": "r²SCAN+U (U = 3 eV on Cu and 2.4 eV on Ni), with Bader's analysis of the density", "program": "our DFT code", "known_error": "In our tests on over 100 crystals, our DFT code's and VASP's mean charges of an element differed by 0.01 e in the median, and by about 0.3 e at most, in perchlorates, where our DFT code's match a calculation with all the electrons."}, "notes": ["A Bader charge is not an oxidation state: in a salt it's usually smaller, and in an alloy it also counts how the atoms share the space.", "Our own script averages the atoms' charges, and gives any maximum of the density on a bond between two like atoms of a non-metal or metalloid to those atoms.", "The remaining notes are on the crystal's structure and ground state.", "In our tests on five chlorides and bromides, the gap in r²SCAN with a U was up to 1.5 eV too narrow. We have tested no fluoride, whose gap may be several eV too narrow.", "r²SCAN+U can choose the wrong magnetic order, or give one to a crystal that really has none.", "Where Cu is beyond divalent, the gap and the moments can be false: r²SCAN with a U gave both to LaCuO₃, whose films are paramagnetic metals (Wang et al., arXiv:2504.07369, 2025)."], "values": {"mean_charges_e": {"Sr": 1.72, "Cu": 1.46, "Ni": 1.5, "F": -0.77}, "mean_basin_volumes_Å3": {"Sr": 16.4, "Cu": 9.0, "Ni": 9.5, "F": 14.2}}, "structure": {"cell": {"a": 6.753, "b": 7.184, "c": 6.496}, "sites": [["Sr", "2a", 0, 0, 0], ["Cu", "2d", 0, 0, 0.5], ["Ni", "4l", 0, 0.5, 0.2666], ["F", "4i", 0, 0.3326, 0], ["F", "4j", 0, 0.316, 0.5], ["F", "8o", 0.2047, 0, 0.2907]], "relaxed_in": "r²SCAN+U (U = 3 eV on Cu and 2.4 eV on Ni)", "starting_structure": "a calculated one from the Alexandria database"}, "ground_state": {"method": "r²SCAN+U", "program": "our DFT code", "energy_above_hull_meV_per_atom": 94, "magnetic_order": "antiferromagnetic"}, "run_times": {"this_property": ["Our DFT code, r²SCAN+U single point with Bader charges (24 atoms, 128 k-points, spin-polarised): 40 s on 16 vCPUs (AMD EPYC)."]}}